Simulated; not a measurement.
{"formula": "SrCr(PO4)2", "space_group": "P-1", "property": "effective masses", "method": {"name": "r²SCAN+U without spin–orbit coupling or phonons, as the bare bands' conductivity masses, averaged over each edge's carriers at 300 K", "program": "The DFT code and BoltzTraP2 26.3.1"}, "notes": ["A carrier's mass is the harmonic mean over directions.", "The distance to the next band is the least at one k-point, among the states within 0.1 eV of the edge.", "A density-of-states mass is that of one band with both spins which would hold as many carriers.", "The moments are held in their order, which a real crystal may have lost at 300 K. Another order, even of nearly the same energy, can halve or double a heavy mass.", "Values are capped at 50 mₑ. A heavier mass is only rough, and the interpolation's noise can make it far too light.", "These masses can depend strongly on the U, and with the same U two codes differed by a quarter in one of our tests. Real carriers in such a crystal may hop as small polarons, which are left out.", "Coordinates of k are in the reciprocal axes of the conventional cell.", "The remaining notes are on the crystal's structure and ground state.", "r²SCAN+U can choose the wrong magnetic order, or give one to a crystal that really has none."], "caution": "Some of these results are doubtful; see the notes after them.", "structure": {"cell": {"a": 5.378, "b": 6.86, "c": 9.006, "alpha": 107.98, "beta": 99.97, "gamma": 99.22}, "sites": [["Sr", "2i", 0.2164, 0.248, 0.4608], ["Cr", "2i", 0.1446, 0.8474, 0.0709], ["P", "2i", 0.1116, 0.5397, 0.2575], ["P", "2i", 0.3663, 0.0423, 0.8073], ["O", "2i", 0.0786, 0.3751, 0.0875], ["O", "2i", 0.1018, 0.5272, 0.6684], ["O", "2i", 0.086, 0.756, 0.2333], ["O", "2i", 0.1419, 0.9764, 0.8861], ["O", "2i", 0.2484, 0.0153, 0.6361], ["O", "2i", 0.3732, 0.5622, 0.3607], ["O", "2i", 0.4159, 0.0886, 0.1914], ["O", "2i", 0.4577, 0.7441, 0.0768]], "relaxed_in": "r²SCAN+U (U = 1 eV on Cr)", "starting_structure": "a calculated one from the Alexandria database"}, "values": {"electron_mass_mₑ": 30, "electron_masses_by_direction_mₑ": {"at 16° from [110]": 18, "at 14° from [1−1−1]": 31, "at 11° from [1−11]": "over 50"}, "electron_density_of_states_mass_mₑ": 11, "effective_density_of_conduction_states_at_300_K_per_cm3": 8.9e+20, "conduction_bottom_at": "Γ", "distance_to_the_next_conduction_band_of_its_spin_eV": 0.06, "distance_to_the_conduction_bottom_of_the_other_spin_eV": 1.91, "hole_mass_mₑ": 4.4, "hole_masses_by_direction_mₑ": {"at 2° from a": 2.0, "at 12° from c": 6.0, "normal to the ac plane": "over 50"}, "hole_density_of_states_mass_mₑ": 3.6, "effective_density_of_valence_states_at_300_K_per_cm3": 1.7e+20, "valence_top_at": "zone-boundary point k = (0, 0.5, −0.5)", "distance_to_the_next_valence_band_of_its_spin_eV": 0.11, "distance_to_the_valence_top_of_the_other_spin_eV": 0.18}, "ground_state": {"method": "r²SCAN+U", "program": "dft", "energy_above_hull_meV_per_atom": 113, "magnetic_order": "ferromagnetic", "kind_of_order_is_decided_in_this_method": false}, "notes_on_the_results": {"notes": ["Electrons, whose edge lies at Γ: 17.5 mₑ at 16° from [110], 30.6 at 14° from [1−1−1] and 86 at 11° from [1−11], with a harmonic mean of 29.6. Their density-of-states mass, that of one band with both spins which would hold as many carriers as all their valleys do, is 10.8 mₑ. At the edge's own wavevector, the next band of its spin lies 0.14 eV higher. Among the states within 0.1 eV of the edge, that vertical distance falls to about 0.06 eV. The other spin's edge lies about 1.91 eV higher.", "Holes, whose edge lies at the zone-boundary point k = (0, 0.5, −0.5): 1.99 mₑ at 2° from a, 6.02 at 12° from c and 72 normal to the ac plane, with a harmonic mean of 4.40. Their density-of-states mass, that of one band with both spins which would hold as many carriers as all their valleys do, is 3.58 mₑ. At the edge's own wavevector, the next band of its spin lies 0.20 eV lower. Among the states within 0.1 eV of the edge, that vertical distance falls to about 0.11 eV. The other spin's edge lies about 0.18 eV lower.", "The gap of these bands, 0.56 eV, is well under HSE06's, 1.78, but HSE06 can overstate the gaps of such compounds, so either may be the nearer.", "The real crystal may be a metal, without these band edges.", "The remaining notes are on the crystal's structure and ground state.", "Another structure of this formula, one from OQMD in space group C2/m, lies 103 meV per atom below the crystal.", "The magnetic order is undecided, since the lowest states are too close to rank with confidence.", "The gap depends on the order: in r²SCAN+U and on the same k-points, another state, with opposed spins and no net moment, has a gap that is 0.05 eV wider.", "In our tests on oxides of tetravalent or pentavalent Cr, so narrow a gap in r²SCAN with a U was typically a quarter of HSE06's. So it may be several times too narrow, though the only one that we could set against measurement was too wide."], "on_the_method": {"known_error": "We have no test on magnets or on bands as narrow as its electrons' and holes', whose masses depend strongly on the functional and the U, and whose real carriers often hop as small polarons."}}, "run_times": {"this_property": ["r²SCAN+U single point with band energies, 4 runs (24 atoms, 144 k-points, spin-polarised): from 58 s (bands at 320 k-points) to 2.6 min (bands at 101 k-points) on 16 vCPUs, summing to 6.3 min.", "BoltzTraP2, band interpolation and Boltzmann transport (24 atoms, 7 bands, 335 irreducible k-points): 4 s on 4 vCPUs (AMD EPYC).", "Together these used 1.7 vCPU-hours."]}}